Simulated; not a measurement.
{"formula": "Cs2KMnF6", "space_group": "Fm-3m", "property": "the elastic constants, and the bulk, shear and Young's moduli", "method": {"name": "small strains, starting from the crystal as relaxed in revPBE+D3", "program": "our DFT code", "run_in": "revPBE+D3", "as_run": ["Our DFT code strained the relaxed crystal, in revPBE+D3."], "in_general": "The cell is strained slightly along each independent direction, its atoms are relaxed, and the elastic constants are read from the stresses, in the ground state's own method and magnetic order. The moduli are Hill's means for a dense polycrystal at 0 K. They say how a perfect crystal gives at first, and nothing of when it yields or breaks. Our DFT code, VASP or ABINIT gives the forces and stresses, and our own scripts fit the constants to them. Outside our DFT code they also relax the atoms, and they correct VASP's stress for its cutoff."}, "notes": ["Our DFT code strained the relaxed crystal, in revPBE+D3."], "caution": "Some of these results are doubtful; see the notes after them.", "structure": {"cell": {"a": 9.245}, "sites": [["Cs", "8c", 0.25, 0.25, 0.25], ["K", "4a", 0, 0, 0], ["Mn", "4b", 0.5, 0.5, 0.5], ["F", "24e", 0.286, 0, 0]], "relaxed_in": "revPBE+D3", "starting_structure": "a calculated one from the Materials Project"}, "values": {"bulk_modulus_in_GPa": null, "shear_modulus_in_GPa": null, "Young's_modulus_in_GPa": null}, "notes_on_the_results": {"notes": ["Stiffness: no reliable result. A strained cell lies 2.7 meV per atom lower than it would if its stress were linear in the strain, so the stresses give no reliable elastic constants. That can happen where a strain lets an open shell's orbitals or spins settle into another state, or where the crystal is near an instability.", "A linear fit to the stresses all the same gives, in GPa, C₁₁ = −14.2, C₁₂ = 49.7, C₄₄ = 13.0 (atoms relaxed under strains of about 1%, averaged over magnetic domains). By those the crystal would be mechanically unstable. These numbers may be far off, and don't count as results."]}, "run_times": {"this_calculation": ["Our DFT code, revPBE+D3 relaxation in a fixed cell for the elastic constants, 5 runs (10 atoms, 11×11×11 k-mesh, spin-polarised): from 11 s (1 step) to 8.2 min (11 steps) on 16 vCPUs, summing to 14 min.", "Our DFT code, revPBE+D3 single point for the elastic constants (10 atoms, 11×11×11 k-mesh, spin-polarised): 13 s on 16 vCPUs (AMD EPYC).", "Together these used 3.7 vCPU-hours."]}}